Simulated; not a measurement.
{"formula": "V2OF5", "space_group": "Pc", "property": "electric field gradients and quadrupole couplings", "method": {"name": "r²SCAN+U (U = 1 eV on V)", "program": "dft", "known_error": "In our tests on 74 crystals, none a known magnet or with a U, 83 quadrupole couplings lay typically 10% from the measured ones, but small ones can be far off, and in four salts with nearly degenerate d orbitals Fe's Mössbauer splittings were mostly 1.6 to 3 times too large."}, "notes": ["The gradients are for atoms at rest. Vzz is the tensor's principal value of largest size. A coupling is the size of eQVzz/h, for the isotope's tabulated quadrupole moment Q (Stone, IAEA, INDC(NDS)-0833, 2021). A site's number counts its element's sites in the structure's order.", "The gradients are those of the magnetic state, whose order, uneven filling of the orbitals or slight distortion can give a site a gradient or an asymmetry that the structure's symmetry forbids. Where it makes a site's atoms differ, the largest is given. An NQR line leaves out the hyperfine field of that order, which would split it.", "The remaining notes are on the crystal's structure and ground state.", "In our tests on five chlorides and bromides, the gap in r²SCAN with a U was up to 1.5 eV too narrow. We have tested no fluoride, whose gap may be several eV too narrow.", "r²SCAN+U can choose the wrong magnetic order, or give one to a crystal that really has none."], "caution": "Some of these results are doubtful; see the notes after them.", "values": {"sites": {"V1": {"Vzz_1e21_V_per_m2": -10.4, "asymmetry": 0.16, "Vzz_axis": "at 89° to its shortest bond (to F)", "isotope": "51V", "quadrupole_coupling_size_MHz": 13.1, "highest_NQR_line_MHz": 2.8}, "V2": {"Vzz_1e21_V_per_m2": 0.83, "asymmetry": 0.97, "Vzz_axis": "at 67° to its shortest bond (to O)", "isotope": "51V", "quadrupole_coupling_size_MHz": 1.04, "highest_NQR_line_MHz": 0.2}, "O": {"Vzz_1e21_V_per_m2": -0.62, "asymmetry": 0.45, "isotope": "17O", "quadrupole_coupling_size_MHz": 0.383, "highest_NQR_line_MHz": 0.111}, "F1": {"Vzz_1e21_V_per_m2": 10.3, "asymmetry": 0.27}, "F2": {"Vzz_1e21_V_per_m2": 11.9, "asymmetry": 0.23}, "F3": {"Vzz_1e21_V_per_m2": 11.0, "asymmetry": 0.27}, "F4": {"Vzz_1e21_V_per_m2": 9.83, "asymmetry": 0.13}, "F5": {"Vzz_1e21_V_per_m2": 10.4, "asymmetry": 0.04}}}, "structure": {"cell": {"a": 5.293, "b": 5.103, "c": 7.413, "beta": 93.36}, "sites": [["V", "2a", 0, 0.0017, 0], ["V", "2a", 0.4735, 0.4825, 0.995], ["O", "2a", 0.217, 0.3036, 0.9602], ["F", "2a", 0.3031, 0.196, 0.5548], ["F", "2a", 0.5097, 0.3935, 0.2518], ["F", "2a", 0.7003, 0.1963, 0.9456], ["F", "2a", 0.79, 0.3083, 0.5496], ["F", "2a", 0.9996, 0.1044, 0.2511]], "relaxed_in": "r²SCAN+U (U = 1 eV on V)", "starting_structure": "a calculated one from the Materials Project"}, "ground_state": {"method": "r²SCAN+U", "program": "dft", "energy_above_hull_meV_per_atom": 6, "magnetic_order": "ferromagnetic"}, "notes_on_the_results": {"notes": ["By Löwdin's projections, V1's d orbitals hold 3.06 electrons, and dxy + dx²−y² − (dxz + dyz)/2 − dz² is −0.68, with z along the axis of Vzz; V2's d orbitals hold 3.08 electrons, and dxy + dx²−y² − (dxz + dyz)/2 − dz² is −0.06, with z along the axis of Vzz. These counts move charge from anions to cations, so they compare only between sites with like neighbours, and to about 0.03 electron. A positive imbalance makes Vzz more positive, but uneven p orbitals, which aren't counted, often outweigh it.", "Where the asymmetry is near 1, Vzz's sign and axis say little.", "The remaining notes are on the crystal's structure and ground state.", "The crystal lies 6 meV per atom above another structure of this formula, one from the Materials Project in space group P3_2.", "The electrons with a U may settle in several states, and this is the lowest that a search found in this cell."]}, "run_times": {"this_property": ["r²SCAN+U single point with electric field gradients (16 atoms, 192 k-points, spin-polarised): 59 s on 16 vCPUs (Intel Xeon).", "r²SCAN+U single point (16 atoms, 192 k-points, spin-polarised): 75 s on 16 vCPUs (Intel Xeon).", "Together these used 36 vCPU-minutes."]}}